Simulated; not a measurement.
{"formula": "Na4CuO3", "space_group": "Cc", "property": "refractive index and optical absorption", "method": {"name": "r²SCAN by independent particles, moved to HSE06's gap, without excitons, local fields, phonons or spin–orbit coupling", "program": "dft", "known_error": "We have no test on magnets, and in our tests on 54 other crystals with direct gaps over 1.2 eV, it missed the refractive index measured below the gap by 3% on average."}, "notes": ["The onsets share the error of HSE06's gap. In our tests on nine magnetic oxides of copper, HSE06's gap was always wider than the measured one, by 1.4 eV on average.", "Coordinates of k are in the reciprocal axes of the conventional cell.", "The remaining notes are on the crystal's structure and ground state.", "r²SCAN binds monovalent Cu in oxides too weakly against divalent Cu and the metal, by about 0.1 eV for each Cu atom in our test against measurement. So it makes Cu₂O unstable against CuO and Cu, though the real one is stable.", "r²SCAN can choose the wrong magnetic order, or give one to a crystal that really has none."], "caution": "Some of these results are doubtful; see the notes after them.", "structure": {"cell": {"a": 11.06, "b": 5.675, "c": 8.034, "beta": 114.13}, "sites": [["Na", "4a", 0, 0.1549, 0], ["Na", "4a", 0.099, 0.2833, 0.7224], ["Na", "4a", 0.1756, 0.1697, 0.404], ["Na", "4a", 0.4032, 0.1501, 0.8128], ["Cu", "4a", 0.271, 0.3581, 0.1224], ["O", "4a", 0.103, 0.4914, 0.9815], ["O", "4a", 0.2203, 0.0532, 0.1615], ["O", "4a", 0.4358, 0.4945, 0.2089]], "relaxed_in": "r²SCAN", "starting_structure": "a calculated one from the Materials Project"}, "values": {"refractive_index_at_long_wavelengths": 1.71, "electronic_permittivity": 2.92, "refractive_index_at_589_nm": 1.77, "refractive_index_at_589_nm_by_polarisation": {"along c": 1.67, "along b": 1.75, "perpendicular to the bc plane": 1.89}, "birefringence_at_long_wavelengths": 0.159, "birefringence_at_589_nm": 0.216, "abbe_number": 12, "onset_of_direct_absorption_at_1_per_μm_eV": 2.87, "onset_above_band_gap_eV": 0.07, "onset_of_direct_absorption_at_10_per_μm_eV": 4.0, "direct_absorption_at_589_nm_per_μm": 0, "efficiency_of_an_ideal_solar_cell_0.5_μm_thick_by_direct_absorption_percent": 5.5}, "ground_state": {"method": "r²SCAN", "program": "dft", "energy_above_hull_meV_per_atom": 37, "magnetic_order": "ferromagnetic", "kind_of_order_is_decided_in_this_method": false}, "notes_on_the_results": {"notes": ["Every transition is moved up by 1.77 eV, which makes the least direct gap 2.87 eV, as in HSE06. The band gap in HSE06 is 2.80 eV, and without a phonon or the flip of a spin nothing is absorbed between the two.", "The transition across r²SCAN's least direct gap, at a point near k = (0, 0.22, 0), is weak: its Kane energy 2|p|²/m is 0.04 eV, as a mean over polarisations. The first transition at that point whose mean Kane energy is 1 eV or more lies 2.85 eV higher.", "Some polarisation reaches 1 per μm at 2.87 eV, and at 3.47 eV all of them do, a spread of 0.60 eV. The first polarisation lies perpendicular to the bc plane and the last at 20° from c, 68° apart. In between, the strongest absorption falls back to 0.95 per μm, at 3.34 eV.", "Up to 10 eV, the mean ε₂, smoothed by 0.1 eV, has 6 peaks, of which the lowest in energy and the most prominent are 0.36 at 3.0 eV, 2.5 at 4.1 eV, 2.4 at 5.1 eV and 2.5 at 6.5 eV.", "Sunlight (AM1.5G) offers 3.1 mA/cm² above the band gap of 2.80 eV, of which a film 500 nm thick on a mirror, with no reflection at its front, absorbs 2.4 by direct transitions. With only the radiative loss of a perfect absorber with that gap, a film's efficiency would be 5.5%. That is as uncertain as the absorption near the edge.", "The shift exceeds the gap that it corrects, so the strength of the absorption near the edge is uncertain. Where that absorption is strong, the index is uncertain too, even at long wavelengths. In a magnet one shift for all transitions is crude, and those within an ion's own shell, which colour many such crystals, are missing.", "The remaining notes are on the crystal's structure and ground state.", "The magnetic order is undecided, since the lowest states are too close to rank with confidence.", "Without a U, the gap in r²SCAN of a compound with moments on an open d shell can be several times too narrow."]}, "run_times": {"this_property": ["HSE06 single point with band energies (16 atoms, 30 k-points, bands at 7 k-points, spin-polarised): 78 s on 16 vCPUs (Intel Xeon).", "r²SCAN single point with independent-particle optics (16 atoms, 200 k-points, 100-point k-mesh for the optics, 124 bands, k·p interpolation between the k-points, spin-polarised): 97 s on 16 vCPUs (Intel Xeon).", "r²SCAN single point with independent-particle optics (16 atoms, 200 k-points, 1 k-point for the optics, 22 empty bands, spin-polarised): 64 s on 16 vCPUs (Intel Xeon).", "Together these used 64 vCPU-minutes."]}}